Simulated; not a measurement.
{"formula": "CaRhF6", "space_group": "R-3", "property": "lattice thermal conductivity", "of": {"temperature_K": 300}, "method": {"name": "the phonons' Boltzmann equation with three-phonon, four-phonon and isotope scattering but none by spins, and wave-like tunnelling between branches, on forces from r²SCAN", "program": "The DFT code, phono3py 4.13 and FourPhonon 1.3, with our own scripts for the force constants", "known_error": "Our test against measurement left out runs that failed such a check."}, "notes": ["The crystal is taken as perfectly ordered, and any mixing of its elements on one kind of site, as in a solid solution, would usually lower the conductivity, and greatly if their masses differ widely.", "The forces are those of the ferromagnetic state that was calculated, at 0 K. Heat that the spins carry is left out, and so is their scattering of phonons. That scattering would lower the lattice's part, above all where the spins are disordered. In our test at 300 K, MnF₂, MnO and MnTe, and NiO and Fe₂O₃ with a U, came out at 0.7 to 1.4 times their measured conductivities, but Cr₂O₃ at 3.4 times.", "Wavevectors q are in the reciprocal axes of the conventional cell.", "The remaining notes are on the crystal's structure and ground state.", "r²SCAN can choose the wrong magnetic order, or give one to a crystal that really has none."], "caution": "Some of these results are doubtful; see the notes after them.", "structure": {"cell": {"a": 5.248, "c": 14.638}, "sites": [["Ca", "3a", 0, 0, 0], ["Rh", "3b", 0, 0, 0.5], ["F", "18f", -0.0038, 0.2933, 0.4232]], "relaxed_in": "r²SCAN", "starting_structure": "a calculated one from the Materials Project"}, "values": {"conductivity_W_per_m_K": null}, "ground_state": {"method": "r²SCAN", "program": "dft", "energy_above_hull_meV_per_atom": 0, "magnetic_order": "ferromagnetic", "kind_of_order_is_decided_in_this_method": false}, "notes_on_the_results": {"notes": ["The conductivity isn't settled, since the fitted force constants miss the cubic forces by 32.9%, where the limit is 25%. That is a failure of the fit, which in a magnet or a metal can come of the electrons changing their state as the atoms move.", "The solution itself came to 1.56 W/(m K), as a mean over directions. That and the figures below may be far off, and count as no values. The force constants were fitted to the forces in 170 randomly displaced supercells, with Born charges found by perturbation theory with PBEsol+U, on the crystal as relaxed in that, with a U of 3.5 eV on Rh.", "By direction, the solution came to 1.34 W/(m K) in the plane of a and b, and 2.00 along c.", "The heat capacity is 2.40 MJ/(m³ K). In displacements as large as classical thermal motion's, the cubic forces are 20% of the harmonic ones. The strongest bonds set that figure, which says little of a loosely held atom. Over all the modes, most of which carry little heat, the phonons' widths are on average 7.1% of their frequencies, and would be 4.7% without four-phonon scattering. Four-phonon collisions make 28% of the scattering of those that carry the heat.", "Half of the heat is carried by phonons below 39 cm⁻¹, and nine tenths below 263, in a spectrum that reaches 657 and whose widest gap runs from 471 to 554. Half is carried by free paths of over 7.1 nm, in modes that hold 1.2% of the heat capacity. Half is carried by phonons that are faster than 2.5 km/s, and half by those that live longer than 2.7 ps. These medians follow whichever modes still carry the heat, so more scattering can raise them.", "By frequency, in steps of 50 cm⁻¹ from zero, the shares of the heat are 64, 12, 6, 2, 4, 6 and 2%, with 4% above 350. By branch, counted from the lowest at each wavevector, the first 6 carry 27, 30, 16, 2, 2 and 5%, and the other 18 together 18%.", "These are the 8 modes with the largest shares of the heat on this mesh of 1,089 wavevectors, each with its number of equivalent wavevectors, its frequency, speed and lifetime, and their joint share: branch 2 at q = (1/11, 0, 0), ×6, 16 cm⁻¹, 3.9 km/s, 16 ps, 6.7%; branch 3 at q = (1/11, 0, 0), ×6, 25 cm⁻¹, 4.2 km/s, 9.2 ps, 4.7%; branch 2 at q = (0, 1/11, 1/3), ×6, 21 cm⁻¹, 3.3 km/s, 13 ps, 4.0%; branch 1 at q = (1/11, 0, 0), ×6, 10 cm⁻¹, 3.3 km/s, 11 ps, 3.5%; branch 3 at q = (0, 0, 1/3), ×2, 29 cm⁻¹, 3.7 km/s, 16 ps, 2.7%; branch 3 at q = (1/11, 0, 1/3), ×6, 39 cm⁻¹, 4.0 km/s, 4.3 ps, 1.9%; branch 1 at q = (0, 1/11, 1/3), ×6, 15 cm⁻¹, 2.4 km/s, 12 ps, 1.9%; branch 2 at q = (1/11, 0, 1/3), ×6, 32 cm⁻¹, 3.9 km/s, 3.1 ps, 1.3%. The modes nearest Γ also stand for the longer waves that the mesh misses, so their shares, and those of the lowest frequencies, depend on the mesh. The four-phonon rates are sampled at random, so the lifetime and share of a mode that is scattered mostly that way can be far off.", "It would be 36% higher without four-phonon scattering, the same with one isotope of each element, and the same by relaxation times. Tunnelling between modes gives 27% of it, or 0.42 W/(m K), which is left out of the shares of the heat above. Our own correction for the longest sound waves, which phono3py's mesh samples poorly, gives 9% of the conductivity. In grains of 100 nm, whose walls scatter every phonon, it is 1.41 W/(m K), or 90% as much. Of the heat in those grains, tunnelling aside, half is carried below 43 cm⁻¹ and nine tenths below 272, and the lowest three branches carry 69%. With the bulk crystal's tunnelling, the conductivity within such a grain is 1.23 W/(m K) along a, 1.23 along b and 1.75 along c. Tunnelling isn't calculated again for the mean values without four-phonon scattering, with one isotope of each element and in grains, but is held at 0.42 W/(m K).", "By the fitted force constants, the lowest optical mode at Γ is 108 cm⁻¹, with 100% of its kinetic energy on F; and the lowest mode of the waves that double the cell, at q = (0, 1/2, 1), is 37 cm⁻¹, moving the atoms mostly perpendicular to c, with 43% of its kinetic energy on F, 42% on Rh and 16% on Ca. Under 40 cm⁻¹ the fit can be off by tens of cm⁻¹, and can hide a weak instability.", "At 300 K its phonons are strongly damped. Heat then also shifts their frequencies, which is left out, and can change the value by a third or more.", "A separate calculation of its harmonic spectrum, by frozen waves, found no imaginary mode at its own wavevectors.", "The remaining notes are on the crystal's structure and ground state.", "Learned potentials relaxed some other structures of this formula and put them higher, and DFT didn't calculate them, so one may still be lower.", "The magnetic order is undecided, since the lowest states are too close to rank with confidence.", "The gap depends on the order: in r²SCAN and on the same k-points, another state, with opposed spins and no net moment, has a gap that is 0.12 eV wider.", "Without a U, the gap in r²SCAN of a compound with moments on an open d shell can be several times too narrow.", "The ground state leaves out spin–orbit coupling, which is strong on Rh, and can change or remove the moments, and with them the order and any gap."]}, "run_times": {"this_property": ["Drawing of randomly displaced supercells: 1 s on 4 vCPUs (Intel Xeon).", "r²SCAN single point, 174 runs (spin-polarised): from 28 s (24 atoms, 60 k-points) to 3.5 min (40 atoms, 84 k-points) on 16 vCPUs (AMD EPYC), summing to 3.7 h.", "PBEsol+U single point, 5 runs (8 atoms, spin-polarised): from 6 s (98 k-points) to 12 s (7×7×7 k-mesh) on 4 vCPUs (AMD EPYC), summing to 36 s.", "PBEsol+U search for the lowest filling of the orbitals, 2 runs (8 atoms, 25 k-points, spin-polarised, light settings): 3 to 14 s each on 4 vCPUs (AMD EPYC).", "PBEsol+U relaxation (8 atoms, 98 k-points, spin-polarised, 7 steps): 13 s on 4 vCPUs (AMD EPYC).", "PBEsol+U single point with band energies, 2 runs (8 atoms, 7×7×7 k-mesh, spin-polarised): 17 s (bands at 52 k-points) and 18 s (bands at 92 k-points) on 4 vCPUs (AMD EPYC).", "PBEsol+U DFPT permittivity and Born charges with their ground state (8 atoms, 6×6×6 k-mesh, 6×6×6 k-mesh for the field's response in a reduced basis, 8×8×8 k-mesh for the sum of the electric susceptibility, spin-polarised): 2.1 min on 16 vCPUs (AMD EPYC).", "phono3py and FourPhonon, phonon Boltzmann transport with three-phonon scattering and randomly sampled four-phonon processes, after a fit of force constants to given forces (8 atoms, 1,089 three-phonon q-points): 3.2 min on 16 vCPUs (AMD EPYC).", "Together these used 61 vCPU-hours."]}}